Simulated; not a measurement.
{"formula": "AcCrO4Cl", "space_group": "C2/m", "property": "orbital make-up of the electronic states", "method": {"name": "r²SCAN, with Löwdin's projections of the states", "program": "our DFT code", "known_error": "In our tests on 61 crystals, our DFT code and VASP agreed within 0.05 eV on a centre and 1 point on a share nine times in ten, but another choice of orbitals often changes a share by 10 to 60% of itself, and typically moves a centre by 0.1 eV, or by 0.3 for an early metal's d and 0.7 for a metal's p."}, "notes": ["Our DFT code projects the states on free atoms' orbitals, made orthogonal by Löwdin's method, and our own script averages over energy, so counts and shares are approximate.", "A shell's centre is the mean energy of the middle 80% of its filled states, over all its element's atoms, and its marks are the means around their 10% and 90% points. Its count includes its share of the bonds, so a formally empty shell has one too.", "What a shell has below the lowest energy that is counted, as in the 2s bands of N, O and F, is left out, so its count can be short.", "Energies are from the valence-band top, and states are counted down to −12 eV. A shell may have gaps between its marks, so its centre is a mean and needn't be a level. Weight in a distant band can pull a mark far out, and the centre too.", "The shares of the highest filled and the lowest empty state are means over any states that are degenerate with them. Those within 0.3 eV can differ, since a flatter band nearby can outweigh that state.", "The rest of the states lies in shells that aren't named, such as most elements' outer s, or in no orbital, as between the atoms. Most metals' empty p shells aren't projected on, so their neighbours' counts and shares take in part of that weight.", "The d shell of Ac is wide enough to take in part of the neighbours' states, so its weight in the filled states can be too high.", "The f shell of Ac is empty in the free atom, so its count is mixed in from other states, and its weight in the filled states depends much on the projection.", "The values leave out spin–orbit coupling.", "The remaining notes are on the crystal's structure and ground state.", "The gap in r²SCAN is typically 20 to 30% too narrow, by our tests."], "values": {"filled_shells": {"Cr 3d": {"electrons_per_atom": 3.8, "centre_eV": -4.35, "lower_mark_eV": -4.8, "upper_mark_eV": -3.7}, "Ac 6d": {"electrons_per_atom": 1.0, "centre_eV": -2.87, "lower_mark_eV": -4.8, "upper_mark_eV": -0.9}, "Ac 5f": {"electrons_per_atom": 0.4, "centre_eV": -2.19, "lower_mark_eV": -4.5, "upper_mark_eV": -0.6}, "Cl 3p": {"electrons_per_atom": 5.4, "centre_eV": -0.78, "lower_mark_eV": -1.7, "upper_mark_eV": -0.3}, "O 2p": {"electrons_per_atom": 4.6, "centre_eV": -2.77, "lower_mark_eV": -4.6, "upper_mark_eV": -1.1}}, "shares_within_0.3_eV_of_the_valence_band_top_percent": {"Cl 3p": 91, "Ac 6d": 2, "O 2p": 2, "Ac 5f": 2, "the rest": 2}, "shares_within_0.3_eV_of_the_conduction_band_bottom_percent": {"Cr 3d": 54, "O 2p": 36, "Ac 6d": 4, "Ac 5f": 2, "Cl 3p": 1, "the rest": 4}, "shares_of_the_highest_filled_state_percent": {"Cl 3p": 92, "O 2p": 2, "Ac 6d": 2, "Ac 5f": 2, "the rest": 2}, "shares_of_the_lowest_empty_state_percent": {"Cr 3d": 51, "O 2p": 30, "Ac 6d": 12, "Cl 3p": 4, "the rest": 3}}, "structure": {"cell": {"a": 10.525, "b": 7.62, "c": 6.998, "beta": 103.6}, "sites": [["Cr", "4i", 0.1358, 0, 0.258], ["Ac", "4i", 0.2729, 0, 0.8627], ["Cl", "4i", 0.4732, 0, 0.2384], ["O", "4i", 0.02, 0, 0.7604], ["O", "4i", 0.212, 0, 0.4876], ["O", "8j", 0.179, 0.1713, 0.1395]], "relaxed_in": "r²SCAN", "starting_structure": "a calculated one from the Alexandria database"}, "ground_state": {"method": "r²SCAN", "program": "our DFT code", "energy_above_hull_meV_per_atom": 0, "magnetic_order": "none"}, "run_times": {"this_property": ["Our DFT code, r²SCAN single point with density of states (14 atoms, 4×4×4 k-mesh, 648-point k-mesh for the density of states): 20 s on 16 vCPUs (AMD EPYC)."]}}